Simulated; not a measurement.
{"formula": "Ni6IrZn", "space_group": "P4/mmm", "property": "electric field gradients and quadrupole couplings", "method": {"name": "r²SCAN", "program": "our DFT code", "known_error": "These runs use our DFT code's usual PAW data, as the ground state did."}, "notes": ["The gradients are for atoms at rest. Vzz is the tensor's principal value of largest size. A coupling is the size of eQVzz/h, for the isotope's tabulated quadrupole moment Q (Stone, IAEA, INDC(NDS)-0833, 2021). A site's number counts its element's sites in the structure's order.", "Spin–orbit coupling is left out, which can move the gradients at and beside Ir. In our tests it moved some heavy elements' by next to nothing, and Bi's in Bi₂Se₃ by over half.", "The gradients are those of the magnetic state, whose order, uneven filling of the orbitals or slight distortion can give a site a gradient or an asymmetry that the structure's symmetry forbids. Where it makes a site's atoms differ, the largest is given. An NQR line leaves out the hyperfine field of that order, which would split it.", "The remaining notes are on the crystal's structure and ground state.", "The magnetic orders were compared without spin–orbit coupling, which is strong on Ir, and can change which is lowest.", "r²SCAN can give a metal moments that are too large, or that the real one lacks, and can choose the wrong order."], "caution": "Some of these results are doubtful; see the notes after them.", "structure": {"cell": {"a": 3.578, "c": 7.076}, "sites": [["Ni", "1a", 0, 0, 0], ["Ni", "1b", 0, 0, 0.5], ["Ni", "4i", 0, 0.5, 0.2521], ["Ir", "1c", 0.5, 0.5, 0], ["Zn", "1d", 0.5, 0.5, 0.5]], "relaxed_in": "r²SCAN", "starting_structure": "a calculated one from the Alexandria database"}, "values": {"sites": {"Ni1": {"Vzz_1e21_V_per_m2": 0.79, "asymmetry": 0.0, "isotope": "61Ni", "quadrupole_coupling_size_MHz": 3.09, "highest_NQR_line_MHz": 1.55}, "Ni2": {"Vzz_1e21_V_per_m2": 1.59, "asymmetry": 0.0, "isotope": "61Ni", "quadrupole_coupling_size_MHz": 6.24, "highest_NQR_line_MHz": 3.12}, "Ni3": {"Vzz_1e21_V_per_m2": 0.71, "asymmetry": 0.0, "isotope": "61Ni", "quadrupole_coupling_size_MHz": 2.79, "highest_NQR_line_MHz": 1.39}, "Ir": {"Vzz_1e21_V_per_m2": -0.93, "asymmetry": 0.0, "Vzz_axis": "along c", "isotope": "191Ir", "quadrupole_coupling_size_MHz": 18.4, "highest_NQR_line_MHz": 9.19}, "Zn": {"Vzz_1e21_V_per_m2": 0.49, "asymmetry": 0.0, "isotope": "67Zn", "quadrupole_coupling_size_MHz": 1.44, "highest_NQR_line_MHz": 0.433}}}, "ground_state": {"method": "r²SCAN", "program": "our DFT code", "energy_above_hull_meV_per_atom": 9, "magnetic_order": "ferromagnetic"}, "notes_on_the_results": {"notes": ["By Löwdin's projections in our DFT code, Ir's d orbitals hold 8.10 electrons, and dxy + dx²−y² − (dxz + dyz)/2 − dz² is 0.00, with z along the axis of Vzz. These counts move charge from anions to cations, so they compare only between sites with like neighbours, and to about 0.03 electron. A positive imbalance makes Vzz more positive, but uneven p orbitals, which aren't counted, often outweigh it.", "The gradient at Ir is less sure than the known error says.", "The gradient at Ni1, Ni2 and Ni3 is less sure than the known error says. In our repeats of gradients over 0.3 × 10²¹ V/m² that passed our other checks, our DFT code's and VASP's sizes differed by over a quarter at 17 of 48 sites of Ni, against 4% of the sites of most other elements.", "At Ni1, Ni2, Ni3 and Zn, a coarser mesh of k-points may change the gradient by up to a quarter, or by 0.04 × 10²¹ V/m² where it is small."]}, "run_times": {"this_property": ["Our DFT code, r²SCAN single point with electric field gradients (8 atoms, 4,096 k-points, spin-polarised): 40 s on 16 vCPUs (Intel Xeon).", "Our DFT code, r²SCAN single point with electric field gradients on a coarser k-mesh as a check (8 atoms, 1,944 k-points, spin-polarised): 3.9 min on 4 vCPUs (Intel Xeon).", "Our DFT code, r²SCAN single point (8 atoms, 968 k-points, spin-polarised): 1.8 min on 4 vCPUs (AMD EPYC).", "Together these used 33 vCPU-minutes."]}}